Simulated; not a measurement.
{"formula": "Na3Er3ThTe8", "space_group": "R-3m", "property": "relaxed structure and formation energy", "method": {"name": "r²SCAN+rVV10", "program": "our DFT code"}, "notes": ["A learned potential took the relaxation's first steps, and DFT finished it. No distortion of lower symmetry was looked for, except any that an order of spins or orbitals brings, so the crystal may be unstable against one.", "The values with spin–orbit coupling rest on a further run, with no atom moved. All the others leave it out. In our tests on ThN and ThTe, the coupling raised the formation energy by 0.01 eV per atom in our DFT code, but by 0.06 and 0.03 in VASP.", "The hull is built from a list of measured and predicted phases of these elements, in the same method. Most of those were relaxed by a learned potential and then loosely by DFT, which in a few left the potential's cell as it was.", "A label such as Te1 counts that element's sites, in the structure's order.", "The formation energy is relative to bcc Na, hcp Er (taken without spin, though weak 5d moments would lower that metal by about 20 meV per atom in r²SCAN with 4f frozen), fcc Th and trigonal Te.", "Our list of phases has no other structure of this formula, so none was compared.", "Er is calculated as trivalent, with its 4f electrons held in the core, so their moment and levels are left out. Its PAW file is pslibrary's, regenerated with an added f projector that was set by agreement with VASP.", "Holding 4f in the core leaves false steps in formation energy from one lanthanide to the next. The energy above the hull mostly cancels these steps. A frozen 4f shell overstates the lanthanides' contraction. In our r²SCAN tests against measured cells, insulators' volumes were typically 2% too large with Pr or Nd and 1 to 2% too small with Dy to Tm, against 0.5% too large with Y, La or Lu.", "Thorium has no stable isotope, so this crystal is radioactive.", "In our tests on compounds of Th, Pa and U, spin–orbit coupling's change in the formation energy was up to 0.08 eV per atom more positive in VASP than in our DFT code.", "The gap in r²SCAN+rVV10 is typically 20 to 30% too narrow, by our tests.", "With spin–orbit coupling a gap in r²SCAN+rVV10 is usually too narrow, so it needn't be nearer the real one than the gap without.", "Its values with spin–orbit coupling are our DFT code's without it, plus the changes that VASP finds in r²SCAN, since our DFT code can't add it with our PAW files that hold 4f electrons in the core."], "structure": {"cell": {"a": 8.749, "c": 22.19}, "sites": [["Na", "9d", 0.5, 0, 0.5], ["Er", "9e", 0.5, 0, 0], ["Th", "3a", 0, 0, 0], ["Te", "6c", 0, 0, 0.2556], ["Te", "18h", 0.1618, 0.8382, 0.5873]], "relaxed_in": "r²SCAN+rVV10", "before_relaxation": {"source": "a calculated one from the Alexandria database", "space_group": "R-3m", "cell": {"a": 8.819, "c": 22.79}, "sites": [["Na", "9d", 0.5, 0, 0.5], ["Er", "9e", 0.5, 0, 0], ["Th", "3a", 0, 0, 0], ["Te", "6c", 0, 0, 0.2568], ["Te", "18h", 0.1626, 0.8374, 0.5892]]}}, "values": {"formation_energy_eV_per_atom": -1.508, "energy_above_hull_meV_per_atom": 19, "band_gap_eV": 1.5, "gap_is_direct": true, "least_direct_gap_eV": 1.5, "density_g_per_cm3": 6.18, "volume_Å3_per_atom": 32.69, "magnetic_order_without_4f_moments": "none", "formation_energy_with_spin_orbit_eV_per_atom": -1.489, "band_gap_with_spin_orbit_eV": 1.19, "least_direct_gap_with_spin_orbit_eV": 1.19, "dimensions_of_bonding": 3, "is_polar": false, "nearest_neighbours_Å": {"Er–Te": 3.05, "Th–Te": 3.14, "Na–Te": 3.21}, "neighbours": {"Na": "6 Te at 3.21 Å [NaTe₆ octahedron, angles 86 to 94°]", "Er": "6 Te (4 at 3.05 and 2 at 3.06 Å) [ErTe₆ octahedron]", "Th": "6 Te at 3.14 Å [ThTe₆ octahedron]", "Te1": "3 Er at 3.06 Å and 3 Na at 3.21 Å", "Te2": "2 Er at 3.05 Å, 1 Th at 3.14 Å and 2 Na at 3.21 Å"}, "lowest_mixture_of_other_formulas": [{"formula": "NaErTe2", "space_group": "R-3m", "share_of_atoms": 0.8, "formation_energy_eV_per_atom": -1.552, "structure_is_by_analogy": true}, {"formula": "ThTe2", "space_group": "Pnma", "share_of_atoms": 0.2, "formation_energy_eV_per_atom": -1.425, "structure_is_by_analogy": true}], "energy_above_that_mixture_meV_per_atom": 19}, "notes_on_the_results": {"notes": ["Through its 6 Te, Na shares edges with 4 Na, 4 Er and 2 Th, and corners with 6 Er. Through its 6 Te, Er shares edges with 4 Na, 4 Er and 2 Th, and corners with 6 Na. Through its 6 Te, Th shares edges with 6 Na and 6 Er.", "No moments survive from a start with parallel spins.", "The band gap is direct, at Γ.", "In VASP's r²SCAN, the gap with spin–orbit coupling is 1.22 eV, against 1.53 eV without it. Its band edges weren't searched for again with spin–orbit coupling, so its gap with that may be too wide."], "on_the_method": {"known_error": "On compounds with a large volume per atom in our tests, it missed measured formation enthalpies by 0.06 eV per atom and volumes by 1.7% on average. Its competing phases and elements may have used any of our builds. Put on one zero, their energies agreed within 0.13 meV per atom in nine of ten, but about one magnetic run in fifty ended in another state."}}, "run_times": {"relaxation_and_ground_state": ["The learned potential PET-OMat, first guess at the structure, which DFT may not use (15 atoms): 10 s on 4 vCPUs (AMD EPYC).", "Our DFT code, r²SCAN+rVV10 single point, 2 runs (15 atoms): 12 s (108 k-points) and 13 s (25 k-points, spin-polarised) on 4 vCPUs (AMD EPYC).", "Our DFT code, r²SCAN+rVV10 relaxation (15 atoms, 25 k-points, 6 steps): 8 s on 16 vCPUs (AMD EPYC).", "Our DFT code, r²SCAN+rVV10 single point with band energies (15 atoms, 25 k-points, bands at 35 k-points): 6 s on 16 vCPUs (AMD EPYC).", "Our DFT code, r²SCAN+rVV10 single point with band energies (15 atoms, 25 k-points, bands at 3 k-points): 8 s on 4 vCPUs (AMD EPYC)."]}}